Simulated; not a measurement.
{"formula": "Zr2Ta3Mo", "space_group": "R-3m", "property": "relaxed structure and formation energy", "method": {"name": "r²SCAN", "program": "dft", "known_error": "On alloys and other crystals with few anions or none in our tests, it missed measured formation enthalpies by 0.05 eV per atom and volumes by 1.5% on average. Its competing phases and elements may have used any of our builds. Put on one zero, their energies agreed within 0.13 meV per atom in nine of ten, but about one magnetic run in fifty ended in another state."}, "notes": ["A learned potential took the relaxation's first steps, and DFT finished it. No distortion of lower symmetry was looked for, except any that an order of spins or orbitals brings, so the crystal may be unstable against one.", "The values with spin–orbit coupling rest on a further run, with no atom moved. All the others leave it out.", "The hull is built from a list of measured and predicted phases of these elements, in the same method. Most of those were relaxed by a learned potential and then loosely by DFT, which in a few left the potential's cell as it was.", "In our tests the cohesive energies of 22 transition metals missed by 0.4 eV per atom on average, and a compound carries its elements' errors in proportion.", "The states at the Fermi level are averaged over about 0.1 eV.", "The formation energy is relative to ω-Zr (lower in r²SCAN than its usual form), bcc Ta and bcc Mo.", "Our list of phases has no other structure of this formula, so none was compared."], "values": {"formation_energy_eV_per_atom": -0.038, "energy_above_hull_meV_per_atom": 45, "cohesive_energy_eV_per_atom": 6.85, "band_gap_eV": 0.0, "states_at_fermi_level_per_eV_per_atom": 1.25, "unenhanced_sommerfeld_coefficient_mJ_per_K2_per_mol_of_atoms": 2.95, "density_g_per_cm3": 11.53, "volume_Å3_per_atom": 19.71, "magnetic_order": "none", "formation_energy_with_spin_orbit_eV_per_atom": -0.044, "band_gap_with_spin_orbit_eV": 0.0, "states_at_fermi_level_with_spin_orbit_per_eV_per_atom": 1.21, "dimensions_of_bonding": 3, "is_polar": false, "nearest_neighbours_Å": {"Ta–Mo": 2.68, "Zr–Ta": 3.12}, "neighbours": {"Zr": "9 Ta (3 at 3.12 and 6 at 3.25 Å), 4 Zr (1 at 3.21 and 3 at 3.43 Å) and 3 Mo at 3.31 Å", "Ta": "2 Mo at 2.68 Å, 4 Ta at 2.83 Å and 6 Zr (2 at 3.12 and 4 at 3.25 Å) [icosahedron]", "Mo": "6 Ta at 2.68 Å and 6 Zr at 3.31 Å [icosahedron]"}, "lowest_mixture_of_other_formulas": [{"formula": "Ta5Mo2", "space_group": "C2/m", "share_of_atoms": 0.583, "formation_energy_eV_per_atom": -0.141, "structure_is_from": "Alexandria"}, {"formula": "Zr", "share_of_atoms": 0.333}, {"formula": "Ta", "space_group": "P-42_1m", "share_of_atoms": 0.083, "formation_energy_eV_per_atom": -0.01, "lies_below_the_elements_reference": true, "structure_is_from": "the Materials Project"}], "energy_above_that_mixture_meV_per_atom": 45}, "structure": {"cell": {"a": 5.661, "c": 12.779}, "sites": [["Zr", "6c", 0, 0, 0.3745], ["Ta", "9d", 0.5, 0, 0.5], ["Mo", "3a", 0, 0, 0]], "relaxed_in": "r²SCAN", "before_relaxation": {"source": "a guess, made by putting other elements into another crystal's structure, and relaxing or resizing it with learned potentials", "space_group": "R-3m", "cell": {"a": 5.621, "c": 13.054}, "sites": [["Zr", "6c", 0, 0, 0.3758], ["Ta", "9d", 0.5, 0, 0.5], ["Mo", "3a", 0, 0, 0]]}}, "notes_on_the_results": {"notes": ["The relaxed crystal is itself among the listed phases, one built by analogy with a form of Zr₂V₃Fe.", "No lower state came from starting with parallel or opposed spins. The first, coarse run had moments, which died in the relaxation."]}, "run_times": {"relaxation_and_ground_state": ["The learned potential PET-MAD, first guess at the structure, which DFT may not use (6 atoms): 17 s on 4 vCPUs (AMD EPYC).", "r²SCAN single point, 15 runs: from 6 s (6 atoms, 7×7×7 k-mesh, light settings) to 30 s (12 atoms, 200 k-points, spin-polarised, light settings) on 4 vCPUs (AMD EPYC), summing to 3.2 min.", "r²SCAN single point, 2 runs (12 atoms, 200 k-points, spin-polarised, light settings): 19 to 25 s each on 16 vCPUs.", "r²SCAN relaxation, 2 runs (6 atoms, 7×7×7 k-mesh, spin-polarised, 6 steps): 12 s each on 16 vCPUs (AMD EPYC).", "r²SCAN single point with band energies (6 atoms, 432 k-points, bands at 189 k-points): 17 s on 4 vCPUs (AMD EPYC).", "r²SCAN single point with density of states (6 atoms, 175 k-points, 1,400-point k-mesh for the density of states): 12 s on 4 vCPUs (AMD EPYC).", "r²SCAN+SOC single point with density of states (6 atoms, 175 k-points, 1,400-point k-mesh for the density of states): 14 s on 16 vCPUs (AMD EPYC).", "Together these used 38 vCPU-minutes."]}}